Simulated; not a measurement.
{"formula": "Cs3Y(PO4)2", "space_group": "P2_1", "property": "point defect", "of": {"defect": "F on O's site", "site": ["O", "2a", 0.434, 0.3152, 0.9904]}, "method": {"name": "HSE06 supercell at one k-point, with the atoms held where r²SCAN left them after a search in PBEsol, and corrected for its size", "program": "VASP 6.6.1, with our DFT code for the band gap and the permittivities, and pydefect 0.10.1 for the correction"}, "notes": ["Charges from +1 to −1 were calculated, in a supercell of 56 atoms whose images lie 10.3 Å apart. There, at one mean-value k-point, away from Γ, VASP relaxed 13 defect structures with PBEsol, and then, with r²SCAN, the best at each charge that the defect held. A relaxation stops, often at its first step in the second functional, once it is predicted to gain under 4 meV more in the first or 8 meV in the second, and that gain is counted. One that runs out of steps may have up to 50 meV left. The size correction (after Kumagai and Oba) uses a static permittivity of 7.4 to 8.8 by axis. Of three sites it is on the one that is lowest at a charge of +1, by 0.21 and 0.33 eV in PBEsol. Its other charges were started only there, and on another site its levels may differ. Of the 16 sites that O has, only three were calculated.", "The remaining notes are on the crystal's structure and ground state.", "The gap in r²SCAN is typically 20 to 30% too narrow, by our tests."], "caution": "Some of these results are doubtful; see the notes after them.", "values": {"host_band_gap_eV": 6.26, "stable_charges": [1, -1], "transition_levels": [{"charges": "+1/-1", "above_valence_band_eV": 4.2, "below_conduction_band_eV": 2.05}]}, "structure": {"cell": {"a": 10.253, "b": 10.378, "c": 10.591, "beta": 107.64}, "sites": [["Cs", "2a", 0.0099, 0, 0.2952], ["Cs", "2a", 0.0315, 0.35, 0.1659], ["Cs", "2a", 0.2728, 0.0624, 0.0662], ["Cs", "2a", 0.2811, 0.4776, 0.5184], ["Cs", "2a", 0.332, 0.5965, 0.9572], ["Cs", "2a", 0.4768, 0.8974, 0.7207], ["Y", "2a", 0.1587, 0.1453, 0.6628], ["Y", "2a", 0.3428, 0.79, 0.3361], ["P", "2a", 0.0978, 0.6704, 0.1491], ["P", "2a", 0.1334, 0.7984, 0.5762], ["P", "2a", 0.3627, 0.1351, 0.4261], ["P", "2a", 0.3991, 0.2735, 0.8464], ["O", "2a", 0.0119, 0.2486, 0.4992], ["O", "2a", 0.0228, 0.1529, 0.7928], ["O", "2a", 0.0565, 0.616, 0.0089], ["O", "2a", 0.1149, 0.9369, 0.6248], ["O", "2a", 0.1422, 0.8146, 0.1547], ["O", "2a", 0.201, 0.7119, 0.6939], ["O", "2a", 0.2185, 0.8039, 0.4783], ["O", "2a", 0.2282, 0.6024, 0.2411], ["O", "2a", 0.2672, 0.3391, 0.7559], ["O", "2a", 0.2795, 0.1238, 0.5238], ["O", "2a", 0.2908, 0.2207, 0.3088], ["O", "2a", 0.3634, 0.1266, 0.8314], ["O", "2a", 0.3854, 0.9982, 0.3764], ["O", "2a", 0.434, 0.3152, 0.9904], ["O", "2a", 0.4785, 0.8002, 0.2072], ["O", "2a", 0.4942, 0.6908, 0.4988]], "relaxed_in": "r²SCAN", "starting_structure": "a measured one from the Crystallography Open Database"}, "ground_state": {"method": "r²SCAN", "program": "our DFT code", "energy_above_hull_meV_per_atom": 0, "magnetic_order": "none"}, "notes_on_the_results": {"notes": ["VASP then ran HSE06 on three of the defect's structures and on the perfect cell, with the atoms held. Those are the states that were stable in r²SCAN or might become so, and the hybrid hasn't tested any other charge. The valence-band top is the perfect cell's highest level, moved by r²SCAN's step from its k-point to the true top, and the gap of 6.3 eV is HSE06's by our DFT code.", "As the Fermi level rises through the gap, the defect's charge goes from +1 to −1. (+1/−1) lies 4.20 eV above the valence-band top and 2.05 eV below the conduction-band bottom. It takes more than one electron at once (negative U), and there the charge 0 lies 1.17 eV higher.", "Counting from the valence-band top, the study from r²SCAN's energies, in the same gap, has (+1/−1) at 4.14 eV.", "At a charge of +1, it has 1 P at 1.62 Å, where O had 1 P at 1.52 Å. At a charge of −1, it has 4 Cs at 2.69 to 2.82 Å, 4 O at 3.02 to 3.20 Å and 1 P at 3.26 Å, where O had 1 P at 1.52 Å (of which 1 P is now 3.98 Å away), and lies 3.0 Å off the site.", "At a charge of −1 it has moved so far that it is really an interstitial beside a vacancy. Only the nearest neighbours are listed, so longer bonds may be left out.", "HSE06 often makes so wide a gap too narrow, by a few tenths of an eV or, in the widest, by over 2 eV, so levels may lie further from one edge or both than is given, and one just inside the true gap may be missed."], "on_the_method": {"known_error": "Twenty donors' levels were 0.13 eV from measured ones on average, but the eight deeper than 0.1 eV were 0.3 off and the worst 1.2."}}, "run_times": {"this_property": ["Our DFT code, r²SCAN single point (56 atoms, 12 k-points): 16 s on 16 vCPUs (AMD EPYC).", "Our DFT code, HSE06 single point with band energies (56 atoms, 6 k-points, bands at 1 k-point): 6.7 min on 32 vCPUs (Intel Xeon).", "Our DFT code, r²SCAN single point with band energies (56 atoms, 3×3×3 k-mesh, bands at 4 k-points): 20 s on 16 vCPUs (AMD EPYC).", "Our DFT code, r²SCAN DFPT Γ-point phonons, permittivity and Born charges with their ground state (56 atoms, 12 k-points, further k-points of its own for the field's response): 5.5 min on 16 vCPUs (AMD EPYC).", "pydefect, finite-size charge corrections, 14 runs: 1 to 3 s each on 4 vCPUs, summing to 33 s.", "Its runs, timed or not, include those on the perfect crystal, and the semilocal search for the defect's structures."]}}